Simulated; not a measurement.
{"formula": "Na2Ni3(PO4)2(OH)2", "space_group": "C2/m", "property": "magnetic ground state among collinear orders", "method": {"name": "r²SCAN+U (U = 2.4 eV on Ni)", "program": "dft", "known_error": "On oxides and halides with a U in our tests, it told rightly whether a magnet has a net moment or is an antiferromagnet in 158 of 184, missed measured ordered moments by 0.3 μB on average, and gave an order to 10 of 11 that really have none. Its competing phases and elements may have used one too. Put on one zero, their energies agreed within 0.13 meV per atom in nine of ten, but about one magnetic run in fifty ended in another state."}, "notes": ["The moments are spins alone, and a site's is that within a sphere whose radius is about 0.4 of its atom's shortest bond.", "A label such as Ni1 counts that element's sites, in the structure's order.", "In our tests on oxides of divalent Mn or Ni, the gap in r²SCAN with a U was mostly too narrow, by up to 1.8 eV."], "caution": "Some of these results are doubtful; see the notes after them.", "values": {"magnetic_order": "antiferromagnetic", "kind_of_order_is_decided_in_this_method": true, "net_moment_μB_per_formula_unit": 0.0, "site_moments_μB": {"Ni1": [1.69, -1.69], "Ni2": [1.69, -1.69], "O1": [0.06, -0.06], "O4": [0.05, -0.05]}, "list_of_orders": [{"order": "the ground state's order (spins opposed in all of the Ni2–Ni2 pairs at 2.64 Å, none of the Ni1–Ni2 pairs at 2.90 Å, half at 7.07 Å and half of the Ni2–Ni2 pairs at 7.12 Å)", "energy_meV_per_magnetic_atom": -2.9}, {"order": "spins opposed in none of the Ni2–Ni2 pairs at 2.64 Å, none of the Ni1–Ni2 pairs at 2.90 Å, all at 7.07 Å and all of the Ni2–Ni2 pairs at 7.12 Å", "energy_meV_per_magnetic_atom": -0.1}, {"order": "parallel spins", "energy_meV_per_magnetic_atom": 0}]}, "structure": {"cell": {"a": 14.238, "b": 5.679, "c": 4.941, "beta": 104.07}, "sites": [["Na", "4i", 0.2325, 0, 0.2863], ["Ni", "2a", 0, 0, 0], ["Ni", "4h", 0, 0.2677, 0.5], ["H", "4i", 0.1426, 0, 0.7534], ["P", "4i", 0.3742, 0, 0.9032], ["O", "4i", 0.0722, 0, 0.7113], ["O", "4i", 0.2639, 0, 0.8059], ["O", "4i", 0.4046, 0, 0.2277], ["O", "8j", 0.0881, 0.2749, 0.2173]], "relaxed_in": "r²SCAN+U (U = 2.4 eV on Ni)", "starting_structure": "a calculated one from the Materials Project"}, "ground_state": {"method": "r²SCAN+U", "program": "dft", "energy_above_hull_meV_per_atom": 0}, "notes_on_the_results": {"notes": ["By their coarse meshes of k-points, the list's energies can be several meV off.", "Spins are opposed in all of the Ni2–Ni2 pairs at 2.64 Å and in none of the Ni1–Ni2 pairs at 2.90 Å. The spins form (110) layers 1.4 to 2.4 Å apart, three up and three down.", "This is the lowest state found from 14 collinear starts. The list's distances and energies, per Ni, are from rougher runs with fewer k-points, on the structure relaxed from parallel spins. With the full k-points, and relaxed only where that promised a gain, this state lies 2.9 meV per Ni below parallel spins. Relaxing this order promised next to no gain, so its structure is the one to which the parallel start relaxed. The list leaves out further states, from +0.9 up."]}}